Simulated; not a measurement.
{"formula": "Tl3Sr2PaO6", "space_group": "C2/m", "property": "band gap", "method": {"name": "HSE06, without phonons or spin–orbit coupling, but for the values that name the coupling", "program": "dft", "known_error": "In our three tests on gaps that end in an empty f level, HSE06 without spin–orbit coupling lay 0 to 1.1 eV above the measured optical gap."}, "notes": ["The change that spin–orbit coupling makes to the gap is from HSE06 made self-consistent with it.", "Coordinates of k are in the reciprocal axes of the conventional cell.", "The remaining notes are on the crystal's structure and ground state.", "Few compounds of Pa have been made, so a missing competing phase is likelier than usual."], "values": {"band_gap_eV": 2.87, "gap_type": "indirect", "valence_top_at": "Γ", "conduction_bottom_at": "zone-boundary point k = (0, 1, 0.5)", "least_direct_gap_eV": 2.95, "least_direct_gap_at": "zone-boundary point k = (0, 1, 0.5)", "band_gap_with_spin_orbit_eV": 2.69, "least_direct_gap_with_spin_orbit_eV": 2.77}, "structure": {"cell": {"a": 6.384, "b": 11.02, "c": 6.692, "beta": 107.97}, "sites": [["Tl", "2a", 0, 0, 0], ["Tl", "4g", 0, 0.3371, 0], ["Sr", "4h", 0, 0.1671, 0.5], ["Pa", "2d", 0, 0.5, 0.5], ["O", "4i", 0.2724, 0, 0.6986], ["O", "8j", 0.206, 0.3554, 0.676]], "relaxed_in": "r²SCAN", "starting_structure": "a calculated one from the Alexandria database"}, "ground_state": {"method": "r²SCAN", "program": "dft", "energy_above_hull_meV_per_atom": 58, "band_gap_eV": 2.34, "band_gap_with_spin_orbit_eV": 2.12, "magnetic_order": "none"}, "run_times": {"this_property": ["HSE06 single point with band energies, 2 runs (12 atoms): 34 s (3×3×3 k-mesh, bands at 2 k-points) and 95 s (36 k-points, bands at 3 k-points) on 16 vCPUs (Intel Xeon).", "HSE06+SOC single point with band energies (12 atoms, 3×3×3 k-mesh, bands at 2 k-points): 5.0 min on 16 vCPUs (Intel Xeon).", "Together these used 1.9 vCPU-hours."]}}